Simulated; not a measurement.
{"formula": "Pt2Sn3", "space_group": "P6_3/mmc", "property": "dilute substitutional solute", "of": {"solute": "Si"}, "method": {"name": "r²SCAN supercell, relaxed in a fixed cell and corrected for its strain", "program": "dft", "known_error": "In pure non-magnetic metals, plain r²SCAN missed 22 measured heats of solution by 0.13 eV on average and up to 0.5, 32 changes of volume by 0.6 Å³ and up to 3.8, with transition metals' the worst, and 18 bindings with a vacancy by 0.07 eV and up to 0.2, and all three heats at saturation were 0.3 to 0.7 eV too high; no compound was checked."}, "notes": ["One atom of Si took the place of one of Sn or Pt in a supercell of 70 atoms that repeats every 11.6 Å, and the atoms were relaxed in the fixed cell. Each of three unlike sites was calculated.", "An element's sites are numbered in the order in which the structure lists them.", "The values leave out spin–orbit coupling."], "structure": {"cell": {"a": 4.37, "c": 13.058}, "sites": [["Pt", "4f", "1/3", "2/3", 0.1429], ["Sn", "2b", 0, 0, 0.25], ["Sn", "4f", "1/3", "2/3", 0.5711]], "relaxed_in": "r²SCAN", "starting_structure": "a measured one from the Crystallography Open Database"}, "values": {"replaces": "Sn", "site": ["Sn", "4f", "1/3", "2/3", 0.5711], "heat_of_solution_from_its_element_eV": -0.07, "chemical_potential_of_the_replaced_atom_for_that_heat_from_its_element_eV": -0.13, "heat_of_solution_at_saturation_eV": 0.19, "change_of_volume_Å3_per_solute_atom": -9.5}, "ground_state": {"method": "r²SCAN", "program": "dft", "energy_above_hull_meV_per_atom": 0, "magnetic_order": "none"}, "notes_on_the_results": {"notes": ["Its heat of solution on Sn2 is −0.07 eV, counted from Si (space group Fd-3m), so dissolving it gives off heat. That is for the growth of the host that favours the solute most, with a chemical potential, counted from the element at 0 K, of −0.13 eV for Sn, in equilibrium with solid PtSn from the Materials Project. The heat would be 0.88 eV on Sn1 and 0.93 eV on Pt, in the growth that favours each. So those differences needn't be site preferences. The Si prefers the site of Sn2 to that of Pt by 1.09 eV where the host is grown poorest in Sn, and the site of Sn2 to that of Pt by 0.94 eV where it is poorest in Pt. At saturation the heat on Sn2 is 0.19 eV, with chemical potentials, counted from the elements at 0 K, of −0.21 eV for Si and −0.07 eV for Sn, in equilibrium with solid PtSn₂ from the Materials Project and solid PtSi from the Materials Project. The higher the heat at saturation, the less dissolves.", "With the Si on Sn2, relaxing moves the nearest atoms: 4 Pt by 0.06 to 0.34 Å inwards; 3 Sn by 0.01 Å outwards. The Si ends 0.20 Å off the site, and as nearest neighbours has 4 Pt at 2.43 to 2.53 Å and 3 Sn at 3.02 Å. By the cell's stress and the host's bulk modulus, each atom of Si would shrink the crystal by 9.5 Å³, or 44% of a mean atom's volume. For the fixed cell's strain, 0.01 eV has been taken off its energy there. This state has no moments, and no run started with one on the solute.", "On Sn1 the Si would change the volume by −5.2 Å³, and has 6 Pt at 2.53 to 3.35 Å and 6 Sn at 3.16 to 3.83 Å. On Pt it would change the volume by +5.6 Å³, and has 1 Pt at 2.41 Å and 7 Sn at 2.69 to 3.06 Å.", "No site between the atoms was calculated. Each cell was relaxed again after the Si had been pushed 0.3 Å off its place, so that no symmetry could hold it. That lowered the cell's energy by 0.05 eV for the lone Si on Sn1, and the results above are for that form. A lower form may still have been missed. Zero-point motion and the entropy of vibrations are left out."]}, "run_times": {"this_property": ["Choice of a supercell: 2 s on 16 vCPUs (AMD EPYC).", "r²SCAN single point, 3 runs (10 atoms, 875 k-points): 24 to 25 s each on 4 vCPUs (AMD EPYC), summing to 74 s.", "r²SCAN single point, 8 runs (70 atoms): from 77 s (18 k-points, spin-polarised) to 7.3 min (5×5×5 k-mesh) on 16 vCPUs (AMD EPYC), summing to 25 min.", "r²SCAN relaxation in a fixed cell, 10 runs (70 atoms, 18 k-points): from 40 s (5 steps) to 3.9 min (8 steps) on 16 vCPUs (AMD EPYC), summing to 18 min.", "Together these used 12 vCPU-hours.", "Its runs, timed or not, include those on the perfect crystal, but not any shared ones behind its elements' energies and its competing phases."]}}